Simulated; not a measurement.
{"formula": "Ca3Ti2O7", "space_group": "I4/mmm", "property": "relaxed structure and formation energy", "method": {"name": "r²SCAN", "program": "dft", "known_error": "On oxides and halides in our tests, it missed measured formation enthalpies by 0.07 eV per atom and volumes by 1% on average. Its competing phases and elements may have used any of our builds. Put on one zero, their energies agreed within 0.13 meV per atom in nine of ten, but about one magnetic run in fifty ended in another state."}, "notes": ["The hull is built from a list of measured and predicted phases of these elements, in the same method. Most of those were relaxed by a learned potential and then loosely by DFT, which in a few left the potential's cell as it was.", "In our tests the cohesive energies of 22 transition metals missed by 0.4 eV per atom on average, and a compound carries its elements' errors in proportion.", "A label such as Ca1 counts that element's sites, in the structure's order.", "The formation energy is relative to fcc Ca, ω-Ti (lower in r²SCAN than its usual form) and O₂ molecules.", "The gap in r²SCAN is typically 20 to 30% too narrow, by our tests."], "caution": "Some of these results are doubtful; see the notes after them.", "values": {"formation_energy_eV_per_atom": -3.365, "energy_above_hull_meV_per_atom": 47, "cohesive_energy_eV_per_atom": 6.32, "band_gap_eV": 2.3, "gap_is_direct": false, "least_direct_gap_eV": 2.71, "density_g_per_cm3": 3.79, "volume_Å3_per_atom": 11.98, "magnetic_order": "none", "dimensions_of_bonding": 3, "is_polar": false, "nearest_neighbours_Å": {"Ti–O": 1.92, "Ca–O": 2.24}, "neighbours": {"Ca1": "12 O at 2.72 Å [CaO₁₂ cuboctahedron]", "Ca2": "9 O (1 at 2.24, 4 at 2.55 and 4 at 2.73 Å)", "Ti": "6 O (4 at 1.92, 1 at 1.93 and 1 at 1.96 Å) [TiO₆ octahedron]", "O1": "2 Ti at 1.96 Å (180° apart) and 4 Ca at 2.72 Å", "O2": "1 Ti at 1.93 Å and 5 Ca (1 at 2.24 and 4 at 2.73 Å)", "O3": "2 Ti at 1.92 Å (178° apart) and 4 Ca (2 at 2.55 and 2 at 2.72 Å)"}, "shortest_distances_of_other_pairs_Å": {"Ca–Ti": 3.18, "Ca–Ca": 3.61, "Ti–Ti": 3.84}, "lowest_mixture_of_other_formulas": [{"formula": "Ca2TiO4", "space_group": "Pnma", "share_of_atoms": 0.583, "formation_energy_eV_per_atom": -3.386, "structure_is_by_analogy": true}, {"formula": "CaTiO3", "space_group": "Pnma", "share_of_atoms": 0.417, "formation_energy_eV_per_atom": -3.447, "structure_is_from": "the Materials Project"}], "energy_above_that_mixture_meV_per_atom": 47}, "measured": ["Measured on Ca3Ti2O7 (Cmc21): band gap 3.94 eV (single crystal, 300 K, optical absorption).", "Measured on Ca3Ti2O7 (Cmc21): density 3.75 g/cm³ (annealed at 1200 C).", "Measured on Ca3Ti2O7 (Cmc21): formation enthalpy -3950.5 kJ/mol, or -3.412 eV/atom (298 K).", "Measured on Ca3Ti2O7 (Cmc21): formation enthalpy -3999.1 kJ/mol (298 K).", "Measured on Ca3Ti2O7 (Cmc21): formation enthalpy -3950.5 kJ/mol (298 K)."], "structure": {"cell": {"a": 3.842, "c": 19.48}, "sites": [["Ca", "2a", 0, 0, 0], ["Ca", "4e", 0, 0, 0.1851], ["Ti", "4e", 0, 0, 0.3993], ["O", "2b", 0, 0, 0.5], ["O", "4e", 0, 0, 0.3003], ["O", "8g", 0, 0.5, 0.0987]], "relaxed_in": "r²SCAN", "before_relaxation": {"source": "a guess, made by putting other elements into another crystal's structure, and relaxing or resizing it with learned potentials", "space_group": "I4/mmm", "cell": {"a": 3.849, "c": 19.373}, "sites": [["Ca", "2a", 0, 0, 0], ["Ca", "4e", 0, 0, 0.1845], ["Ti", "4e", 0, 0, 0.3994], ["O", "2b", 0, 0, 0.5], ["O", "4e", 0, 0, 0.3002], ["O", "8g", 0, 0.5, 0.0984]]}}, "notes_on_the_results": {"notes": ["A learned potential took the relaxation's first steps, and DFT finished it. Its relaxation looked for no distortion of lower symmetry, except any that an order of spins or orbitals brings. A separate calculation of its harmonic phonons, in the same method, gave an imaginary mode. That may mean that the crystal would distort at 0 K. These values are for the structure as given.", "Through its 12 O, Ca1 shares faces with 6 Ca and 8 Ti, and corners with 12 Ca. Through its 9 O, Ca2 shares faces with 5 Ca and 4 Ti, edges with 4 Ca, and corners with 8 Ca and 1 Ti. Through its 6 O, Ti shares faces with 8 Ca, and corners with 1 Ca and 5 Ti (Ti–O–Ti 178 to 180°).", "Another structure of this formula, one from the Materials Project in space group Cmc2_1, lies 36 meV per atom below the crystal. That structure has a formation energy of −3.401 eV per atom and 11.9 Å³ per atom, and is listed with 24 atoms in its primitive cell. On its own mesh of k-points, that structure's gap is 2.9 eV in r²SCAN. The Materials Project or the COD lists a sample in that space group.", "The relaxed crystal is itself among the listed phases, one built by analogy with a form of Sr₃Ti₂O₇.", "No moments survive from a start with parallel spins.", "The band gap is indirect, from the zone-boundary point k = (0.5, 0.5, 0) to Γ. The least direct gap lies at Γ. Here k is in the reciprocal axes of the conventional cell."]}, "run_times": {"relaxation_and_ground_state": ["The learned potential PET-MAD, first guess at the structure, which DFT may not use (12 atoms): 15 s on 4 vCPUs (AMD EPYC).", "r²SCAN single point, 2 runs (12 atoms): 9 s (72 k-points, spin-polarised) and 9 s (256 k-points) on 4 vCPUs (AMD EPYC).", "r²SCAN relaxation (12 atoms, 72 k-points, 6 steps): 14 s on 4 vCPUs (AMD EPYC).", "r²SCAN single point with band energies, 2 runs (12 atoms, 72 k-points): 9 s (bands at 7 k-points) and 12 s (bands at 60 k-points) on 4 vCPUs (AMD EPYC).", "Together these used 4.5 vCPU-minutes."]}}